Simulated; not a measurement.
{"formula": "KTlSr2Br6", "space_group": "R3", "property": "relaxed structure and formation energy", "method": {"name": "r²SCAN+rVV10", "program": "our DFT code"}, "notes": ["A learned potential took the relaxation's first steps, and DFT finished it. No distortion of lower symmetry was looked for, except any that an order of spins or orbitals brings, so the crystal may be unstable against one.", "The values with spin–orbit coupling rest on a further run, with no atom moved. All the others leave it out. In our tests on six compounds, our DFT code and VASP differed by 0.01 eV per atom on average in the coupling's effect on the formation energy.", "The hull is built from a list of measured and predicted phases of these elements, in the same method. Most of those were relaxed by a learned potential and then loosely by DFT, which in a few left the potential's cell as it was.", "Without spin–orbit coupling, which lowers free atoms of Tl, Pb, Bi and Po, the cohesive energy is too high.", "A label such as Sr1 counts that element's sites, in the structure's order.", "The formation energy is relative to bcc K, hcp Tl, fcc Sr (ferromagnetic in r²SCAN+rVV10, unlike the real metal; the moments lower that metal by about 8 meV per Sr atom) and solid Br₂.", "Our list of phases has no other structure of this formula, so none was compared.", "Without spin–orbit coupling, the gap in r²SCAN+rVV10 of a halide of Tl or Pb is typically about 10% too narrow.", "With spin–orbit coupling a gap in r²SCAN+rVV10 is usually too narrow, so it needn't be nearer the real one than the gap without."], "values": {"formation_energy_eV_per_atom": -1.999, "energy_above_hull_meV_per_atom": 59, "cohesive_energy_eV_per_atom": 3.6, "band_gap_eV": 4.47, "gap_is_direct": true, "least_direct_gap_eV": 4.47, "density_g_per_cm3": 3.94, "volume_Å3_per_atom": 37.86, "magnetic_order": "none", "formation_energy_with_spin_orbit_eV_per_atom": -1.978, "band_gap_with_spin_orbit_eV": 4.18, "least_direct_gap_with_spin_orbit_eV": 4.18, "dimensions_of_bonding": 3, "is_polar": true, "nearest_neighbours_Å": {"Sr–Br": 3.0, "K–Br": 3.24, "Tl–Br": 3.29}, "neighbours": {"K": "6 Br (3 at 3.24 and 3 at 3.37 Å) [KBr₆ octahedron, angles 75 to 111°]", "Tl": "6 Br (3 at 3.29 and 3 at 3.38 Å)", "Sr1": "6 Br (3 at 3.00 and 3 at 3.05 Å) [SrBr₆ octahedron, angles 85 to 98°]", "Sr2": "6 Br (3 at 3.01 and 3 at 3.04 Å) [SrBr₆ octahedron, angles 84 to 100°]", "Br1": "2 Sr at 3.00 and 3.04 Å, 1 Tl at 3.29 Å and 1 K at 3.37 Å", "Br2": "2 Sr at 3.01 and 3.05 Å, 1 K at 3.24 Å and 1 Tl at 3.38 Å"}, "lowest_mixture_of_other_formulas": [{"formula": "KSr2Br5", "space_group": "P2_1/c", "share_of_atoms": 0.8, "formation_energy_eV_per_atom": -2.334, "structure_is_from": "the Materials Project"}, {"formula": "TlBr", "space_group": "Pm-3m", "share_of_atoms": 0.2, "formation_energy_eV_per_atom": -0.954, "structure_is_from": "the Materials Project"}], "energy_above_that_mixture_meV_per_atom": 59}, "structure": {"cell": {"a": 8.066, "c": 20.161}, "sites": [["K", "3a", 0, 0, 0], ["Tl", "3a", 0, 0, 0.5017], ["Sr", "3a", 0, 0, 0.2872], ["Sr", "3a", 0, 0, 0.7858], ["Br", "9b", 0.0197, 0.6191, 0.5477], ["Br", "9b", 0.0219, 0.3934, 0.0488]], "relaxed_in": "r²SCAN+rVV10", "before_relaxation": {"source": "a calculated one from the Alexandria database", "space_group": "R3", "cell": {"a": 8.145, "c": 20.938}, "sites": [["K", "3a", 0, 0, 0], ["Tl", "3a", 0, 0, 0.4993], ["Sr", "3a", 0, 0, 0.2899], ["Sr", "3a", 0, 0, 0.7896], ["Br", "9b", 0.018, 0.6172, 0.5496], ["Br", "9b", 0.0188, 0.3955, 0.05]]}}, "notes_on_the_results": {"notes": ["Through its 6 Br, Tl shares a face with 1 Sr, edges with 3 Sr, and corners with 3 Sr. Through its 6 Br, Sr1 shares a face with 1 Tl, and corners with 3 Tl and 6 Sr (Sr–Br–Sr 142 to 145°). Through its 6 Br, Sr2 shares edges with 3 Tl, and corners with 6 Sr (Sr–Br–Sr 142 to 145°). That count leaves out K.", "No moments survive from a start with parallel spins.", "The band gap is direct, at the zone-boundary point k = (0, 0, 1.5). Here k is in the reciprocal axes of the conventional cell."], "on_the_method": {"known_error": "On compounds with a large volume per atom in our tests, it missed measured formation enthalpies by 0.06 eV per atom and volumes by 1.7% on average. Its competing phases and elements may have used any of our builds. Put on one zero, their energies agreed within 0.13 meV per atom in nine of ten, but about one magnetic run in fifty ended in another state."}}, "run_times": {"relaxation_and_ground_state": ["The learned potential PET-MAD, first guess at the structure, which DFT may not use (10 atoms): 11 s on 4 vCPUs (AMD EPYC).", "Our DFT code, r²SCAN+rVV10 single point, 2 runs (10 atoms): 12 s (16 k-points) and 21 s (3×3×3 k-mesh, spin-polarised) on 4 vCPUs (Intel Xeon).", "Our DFT code, r²SCAN+rVV10 relaxation (10 atoms, 3×3×3 k-mesh, 5 steps): 25 s on 4 vCPUs (Intel Xeon).", "Our DFT code, r²SCAN+rVV10 relaxation (10 atoms, 5×5×5 k-mesh, 2 steps): 8 s on 16 vCPUs (Intel Xeon).", "Our DFT code, r²SCAN+rVV10 single point with band energies (10 atoms, 3×3×3 k-mesh, bands at 43 k-points): 17 s on 16 vCPUs (Intel Xeon).", "Our DFT code, r²SCAN+rVV10 single point with band energies (10 atoms, 3×3×3 k-mesh, bands at 12 k-points): 17 s on 4 vCPUs (Intel Xeon).", "Our DFT code, r²SCAN+rVV10+SOC single point with band energies, 2 runs (10 atoms, 16 k-points): 14 s (bands at 7 k-points) and 19 s (with a search for the band edges over many further k-points) on 16 vCPUs.", "Together these used 21 vCPU-minutes."]}}